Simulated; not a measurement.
{"formula": "NbRh3", "space_group": "Pm-3m", "property": "the elastic constants, and the bulk, shear and Young's moduli", "method": {"name": "small strains, starting from the crystal as relaxed in MS2", "program": "VASP 6.6.1", "run_in": "MS2", "as_run": ["VASP strained the relaxed crystal, in MS2."], "in_general": "The cell is strained slightly along each independent direction, its atoms are relaxed, and the elastic constants are read from the stresses, in the ground state's own method and magnetic order. The moduli are Hill's means for a dense polycrystal at 0 K. They say how a perfect crystal gives at first, and nothing of when it yields or breaks. Our DFT code, VASP or ABINIT gives the forces and stresses, and our own scripts fit the constants to them. Outside our DFT code they also relax the atoms, and they correct VASP's stress for its cutoff."}, "notes": ["VASP strained the relaxed crystal, in MS2."], "structure": {"cell": {"a": 3.853}, "sites": [["Nb", "1a", 0, 0, 0], ["Rh", "3c", 0, 0.5, 0.5]], "relaxed_in": "MS2", "starting_structure": "a measured one from the Crystallography Open Database"}, "values": {"bulk_modulus_in_GPa": 283, "shear_modulus_in_GPa": 169, "Young's_modulus_in_GPa": 422}, "notes_on_the_results": {"notes": ["Elastic constants in GPa (atoms relaxed under strains of about 2%): C₁₁ = 451, C₁₂ = 199, C₄₄ = 205.", "A polycrystal, by Hill's mean: bulk modulus 283 GPa, shear modulus 169 GPa, Young's modulus 422 GPa, Poisson's ratio 0.25."]}, "run_times": {"this_calculation": ["The learned potential PET-OMat, finite-difference Hessian to precondition DFT's relaxation, 2 runs (4 atoms): 1 s each on 4 vCPUs (AMD EPYC).", "VASP, MS2 relaxation in a fixed cell for the elastic constants, 2 runs (4 atoms, 19×19×19 k-mesh, 1 step): 5.5 to 6.0 min each on 32 vCPUs.", "Together these used 6.2 vCPU-hours."]}}